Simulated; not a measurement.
{"formula": "CuZnGaSe3", "space_group": "Cm", "property": "surface energy and band edges", "of": {"face": "(2 0 -1)", "terminations": ["half a plane of Cu, with Se at 0.48 Å beneath it as cut", "half a plane of Cu, with Se at 1.20 Å beneath it as cut"]}, "method": {"name": "r²SCAN on a slab", "program": "dft"}, "notes": ["The cut leaves half of one plane on each side, and a face that ends in a whole plane can have very different values.", "The cut breaks 7.7 Cu–Se (2.39 to 2.43 Å) and 3.8 Zn–Se (2.49 Å) bonds per nm², for the two new faces together.", "The slab's two sides differ, so its energy and stress are their means, and any pair of numbers is in the order of the terminations.", "The slab is bare and stoichiometric. A learned potential (PET-OMat) chose its cut.", "The remaining notes are on the crystal's structure and ground state.", "r²SCAN puts Cu's and Ag's filled d levels too high, so such a compound's gap is typically 0.6 to 1.1 eV too narrow, and can close."], "caution": "Some of these results are doubtful; see the notes after them.", "values": {"mean_surface_energy_J_per_m2": null, "ionisation_energy_eV": null, "electron_affinity_eV": null}, "structure": {"cell": {"a": 13.153, "b": 3.971, "c": 5.63, "beta": 115.33}, "sites": [["Cu", "2a", 0, 0, 0], ["Zn", "2a", 0.3358, 0, 0.3422], ["Ga", "2a", 0.6635, 0, 0.6838], ["Se", "2a", 0.1636, 0, 0.4212], ["Se", "2a", 0.4996, 0, 0.763], ["Se", "2a", 0.8347, 0, 0.0857]], "relaxed_in": "r²SCAN", "starting_structure": "a calculated one from the Materials Project", "slab": {"atoms": 48, "thickness_A": 20.4, "surface_cell": {"a": 6.87, "b": 7.94, "gamma": 106.8}}}, "ground_state": {"method": "r²SCAN", "program": "dft", "energy_above_hull_meV_per_atom": 15, "magnetic_order": "none"}, "notes_on_the_results": {"notes": ["As cut, the slab seems to have an electric field inside, from a polar cut or from charge that passes between its sides, and it wasn't relaxed. Another termination of this face needn't have one. Such a field tilts a slab's levels, and makes its energy depend on its thickness. So its figures are unreliable, and none is given as a value."], "on_the_method": {"known_error": "None applies, since it gives no value."}}, "run_times": {"this_property": ["The learned potential PET-OMat, first guess at the structure, which DFT may not use (6 atoms): 8 s on 4 vCPUs (Intel Xeon).", "The learned potential PET-OMat, screening and relaxations of candidate slabs, 5 runs (at most 128 atoms): from 33 s (1 face) to 3.1 min (15 faces) on 16 vCPUs, summing to 6.0 min.", "r²SCAN relaxation in a fixed cell (36 atoms, 8 k-points, cell with vacuum, 4 steps): 4 s on one H100 GPU.", "r²SCAN relaxation in a fixed cell (54 atoms, 8 k-points, cell with vacuum, 5 steps): 95 s on 16 vCPUs (AMD EPYC).", "r²SCAN single point, 18 runs: from 15 s (12 atoms, 140 k-points) to 4.7 min (48 atoms, 56 k-points, cell with vacuum) on 16 vCPUs, summing to 28 min.", "r²SCAN single point, 6 runs: from 19 s (6 atoms, 255 k-points) to 2.4 min (6 atoms, 1,540 k-points) on 4 vCPUs, summing to 5.1 min.", "r²SCAN single point with band energies (54 atoms, 15 k-points, bands at 22 k-points, cell with vacuum): 2.7 min on 16 vCPUs (AMD EPYC).", "r²SCAN single point with band energies, 2 runs (6 atoms, 135 k-points, bands at 1 k-point): 11 to 12 s each on 4 vCPUs (AMD EPYC).", "HSE06 single point with band energies (6 atoms, 135 k-points, bands at 3 k-points): 32 s on 16 vCPUs (AMD EPYC).", "HSE06 single point (36 atoms, 6 k-points, cell with vacuum): 21 min on 16 vCPUs (AMD EPYC).", "Together these used 16 vCPU-hours and 4 s of an H100.", "These runs were for 7 cuts of its faces together."]}}